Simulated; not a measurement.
{"film": "amorphous Si₄O₅N₂", "guest": "Tl", "method": "Plane-wave PAW DFT in our DFT code, at Γ, in fixed periodic cells with one added atom of the guest. Many starts were proposed by a learned potential, and r²SCAN found every structure here, with a cutoff of 330 eV, coarse grids and a held total spin. Energies are single points at those structures, with a free spin and the program's search for lower electronic states, in r²SCAN, r²SCAN+rVV10 and PBEsol at 570 eV, and in HSE06 and DD-PBE0 at 510 eV. (The cutoffs are smooth, and the program's warnings quote their upper ends, 10% higher.) Another method may prefer another site, spin or path than r²SCAN's. DD-PBE0 is PBE0 with 1/ε∞ of exact exchange, here 0.39. A full shell with a wide gap was tested for a magnetic state only in r²SCAN. There is no spin–orbit coupling, and no thermal or zero-point term. A cell's highest filled and lowest empty Kohn–Sham levels are given where they lie at the guest, shifted for its images, which can put them outside the gap.", "cells": "The film is modelled by 6 periodic cells, with no surface, which were chosen from 32 for a low energy, a wide gap and few dangling bonds. First learned NEP potentials quenched them from the melt at a median rate of about 4 K/ps and a chosen density, with springs against gas molecules, and the learned PET-MAD-S 1.6 annealed those. r²SCAN, in an earlier build of our DFT code, then aged each by keeping whichever of over 100 local disturbances lowered it, and r²SCAN+rVV10 relaxed it to zero stress. This record uses 2 of them.", "check_against_measurements": "We found no measured energy of solution or charge level to check these against. Ten ions' bonds in silica, two silicate glasses and As₂Se₃ were a mean of 3.7% from those in X-ray absorption, and mostly too long, which missed our mark of 3%. The measured ions have compensating charges nearby, which these lack, and six are in a glass of another composition.", "known_errors": "Cells scatter by a median 0.14 eV, and in 10 trials another seed's first search moved the stablest energy by a mean of 0.15 eV (each about 6% of a typical one), and at worst by 0.65 eV. In cells four times as large, 9 energies at charge +1 moved by a mean of 0.02 eV (about 1%), 16 at +2 by 0.10 eV (2%), and 10 at higher charges by 0.25 eV (5%), and at worst by 0.53 eV. About a tenth of charged sites have a potential that is centred away from the guest, and can be further off. VASP's r²SCAN, at the same structures, differed from 21 energies of solution by a mean of 0.04 eV (1.5%). A search twice as hard found a site over 0.1 eV lower for 16 of 81 charges, and ended that much higher for 3. Real films have rarer and deeper sites, and other defects, than a few small cells do, and their density may differ.", "film_alone": {"atoms_in_a_cell": {"N": 20, "O": 50, "Si": 40}, "density_g_per_cm3": 2.5, "r²SCAN_permittivity_at_Γ_as_a_median_of_three_cells": {"static": 4.71, "optical": 2.55}, "gap_at_Γ_eV": {"r²SCAN": 4.7, "r²SCAN+rVV10": 4.6, "PBEsol": 4.09, "HSE06": 5.65, "DD-PBE0": 7.7}}, "definitions": "An energy of solution is that of moving one atom from its own crystal (hcp Tl, relaxed in each semilocal method on a dense mesh), or from the vacuum, to the lowest site found in a cell. Any electrons go to or from the middle of that method's gap. A real contact sets another Fermi level, and each eV higher adds the charge × 1 eV, so a negative energy needn't mean that the metal dissolves. A charge is the whole cell's, and needn't be the guest's oxidation state. Its images are corrected by Kumagai and Oba's scheme. Charges from 0 to +3 were tried. A learned potential relaxed over 100 starts in a cell, in its voids and its bonds, and at each charge r²SCAN relaxed the lowest few and some others. The guest replaces no atom, so a slow reaction with the film could end lower. A charge has values only if r²SCAN leaves no loose electron, hole or spin in the film in at least half of the cells, though the film's own bonds may take up or give a pair of electrons. A level under 0 or over the gap lies in a band. Two of the film's atoms count as bonded up to 0.33 Å over their covalent radii's sum, unless both are Si, Ge, B or P and they share two or more N, O or C neighbours. A bond is listed as broken or made only if their distance also changes by over 0.5 Å, and a metal's contacts with metals, Si or Ge aren't listed.", "stablest_charge_at_mid-gap": {"r²SCAN": "+1", "r²SCAN+rVV10": "+1", "PBEsol": "+1", "HSE06": "+1", "DD-PBE0": "+1"}, "its_mean_energy_of_solution_eV": {"from_its_crystal": {"r²SCAN": 0.19, "r²SCAN+rVV10": 0.01, "PBEsol": 0.33}, "from_the_free_atom": {"r²SCAN": -1.89, "r²SCAN+rVV10": -2.34, "PBEsol": -2.06, "HSE06": -1.75, "DD-PBE0": -1.87}}, "references'_moments_μB": {"the_free_atom": 1.0}, "mean_charge_levels_over_the_valence_edge_eV": {"r²SCAN": {"+3/+2": -1.47, "+2/+1": -0.74}, "r²SCAN+rVV10": {"+3/+2": -1.46, "+2/+1": -0.73}, "PBEsol": {"+3/+2": -1.39, "+2/+1": -0.9}, "HSE06": {"+3/+2": -1.02, "+2/+1": -0.3}, "DD-PBE0": {"+3/+2": -0.2, "+2/+1": 0.69}}, "methods_agree_on": {"the_stablest_charge": true, "the_sign_from_its_crystal": true, "the_sign_from_the_free_atom": true}, "by_charge": {"+1": {"mean_from_its_crystal_eV": {"r²SCAN": 0.19, "r²SCAN+rVV10": 0.01, "PBEsol": 0.33}, "mean_from_the_free_atom_eV": {"r²SCAN": -1.89, "r²SCAN+rVV10": -2.34, "PBEsol": -2.06, "HSE06": -1.75, "DD-PBE0": -1.87}, "r²SCAN_lowest_sites": {"cell 1": {"from_its_crystal_eV": 0.09, "charge_correction_in_that_eV": 0.35, "film's_bonds_changed": "none", "neighbours_Å": "N 2.67", "guest's_Bader_charge_e": 0.8, "cell's_moment_μB": 0, "atoms_within_3.6_Å_of_the_guest_xyz": "N -1.70 -1.67 1.19; O 1.93 1.69 1.21; O -0.46 -0.15 2.82; N -1.56 1.01 -2.37; N -0.41 -1.86 -2.41; O -3.05 1.29 -0.22; O 0.90 2.30 -2.31; Si -1.11 -0.49 -3.21; N 3.44 -0.02 -0.21; O 2.26 -2.13 -1.59; Si -1.21 -1.59 2.86"}, "cell 2": {"from_its_crystal_eV": 0.29, "charge_correction_in_that_eV": 0.37, "film's_bonds_changed": "none", "neighbours_Å": "none (the nearest is O at 2.72)", "guest's_Bader_charge_e": 0.86, "cell's_moment_μB": 0, "atoms_within_3.6_Å_of_the_guest_xyz": "O 0.55 0.47 2.62; O -0.10 0.58 -2.69; O -1.20 -2.69 -0.01; O 2.06 -1.34 1.85; N -1.87 1.58 2.01; O 1.31 2.43 -1.59; O 1.31 -2.85 -0.78; O -1.93 -1.12 -2.56; Si -0.87 0.96 3.29"}}}, "+2": {"mean_from_its_crystal_eV": {"r²SCAN": 3.28, "r²SCAN+rVV10": 3.04, "PBEsol": 3.27}, "mean_from_the_free_atom_eV": {"r²SCAN": 1.2, "r²SCAN+rVV10": 0.69, "PBEsol": 0.89, "HSE06": 1.37, "DD-PBE0": 1.29}, "r²SCAN_lowest_sites": {"cell 1": {"from_its_crystal_eV": 3.2, "charge_correction_in_that_eV": 1.28, "film's_bonds_changed": {"broken": {"Si–N": 1}, "made": {"Si–O": 1}}, "neighbours_Å": "N 2.56", "guest's_Bader_charge_e": 0.88, "cell's_moment_μB": 1.0, "guest's_Hirshfeld_moment_μB": 0.11, "lowest_empty_level": {"over_the_film's_valence_edge_eV": -0.49, "share_on_the_guest": 0.12}, "atoms_within_3.6_Å_of_the_guest_xyz": "N -1.18 -1.96 1.15; O -0.70 0.02 2.78; O 1.85 1.86 1.18; N -1.60 1.08 -2.31; N -0.45 -1.77 -2.40; O -3.09 1.27 -0.14; N 3.35 0.10 -0.21; O 2.19 -2.02 -1.56; O 0.85 2.39 -2.28; Si -1.16 -0.40 -3.19; Si -1.28 -1.49 2.84"}, "cell 2": {"from_its_crystal_eV": 3.36, "charge_correction_in_that_eV": 1.22, "film's_bonds_changed": "none", "neighbours_Å": "none (the nearest is O at 2.77)", "guest's_Bader_charge_e": 0.87, "cell's_moment_μB": 1.0, "atoms_within_3.6_Å_of_the_guest_xyz": "O -0.17 0.64 -2.69; O 0.49 0.53 2.71; O -1.26 -2.63 -0.01; O 2.00 -1.28 1.86; O 1.24 -2.79 -0.77; O 1.26 2.48 -1.58; N -1.94 1.64 2.02; O -2.00 -1.05 -2.57; Si -0.95 1.01 3.27"}}}, "+3": {"mean_from_its_crystal_eV": {"r²SCAN": 7.1, "r²SCAN+rVV10": 6.8, "PBEsol": 6.71}, "mean_from_the_free_atom_eV": {"r²SCAN": 5.01, "r²SCAN+rVV10": 4.45, "PBEsol": 4.33, "HSE06": 5.21, "DD-PBE0": 5.34}, "r²SCAN_lowest_sites": {"cell 1": {"from_its_crystal_eV": 6.96, "charge_correction_in_that_eV": 2.82, "film's_bonds_changed": {"broken": {"Si–N": 1}, "made": {"Si–O": 1}}, "neighbours_Å": "N 2.08, N 2.28, O 2.57, N 2.65", "guest's_Bader_charge_e": 1.38, "cell's_moment_μB": 0, "lowest_empty_level": {"over_the_film's_valence_edge_eV": -0.9, "share_on_the_guest": 0.39}, "atoms_within_3.6_Å_of_the_guest_xyz": "N -0.26 -1.58 1.34; N -0.51 1.21 -1.87; O -2.10 1.48 0.15; N 0.55 -1.55 -2.08; Si -0.13 -0.26 -2.98; O 0.30 0.30 3.04; Si -2.29 1.52 -1.49; Si -1.47 -2.67 0.72; Si -0.27 -1.21 3.07; N -1.48 -3.15 -0.91"}, "cell 2": {"from_its_crystal_eV": 7.23, "charge_correction_in_that_eV": 2.44, "film's_bonds_changed": "none", "neighbours_Å": "none (the nearest is O at 2.77)", "guest's_Bader_charge_e": 0.88, "cell's_moment_μB": 2.0, "atoms_within_3.6_Å_of_the_guest_xyz": "O -0.17 0.64 -2.69; O 0.51 0.55 2.69; O -1.26 -2.63 -0.01; O 2.00 -1.28 1.86; O 1.24 -2.78 -0.79; O 1.28 2.48 -1.59; N -1.93 1.64 2.01; O -1.99 -1.05 -2.56; Si -0.94 1.01 3.26"}}}}, "charges_with_no_value": {"0": "In r²SCAN much of the spin lies in the film, away from the guest, in most or all of the cells."}, "doubts": ["Some of these results are doubtful; see the notes after them."], "notes_on_the_results": {"doubts": ["At charge +2 in cell 2, in r²SCAN, r²SCAN+rVV10, PBEsol, HSE06 and DD-PBE0, a hole lies in the film, or in a new bond between its anions.", "At charge +3 in cell 2, in r²SCAN, r²SCAN+rVV10, PBEsol, HSE06 and DD-PBE0, a hole lies in the film, or in a new bond between its anions.", "At charge +3 in cell 2, the state in r²SCAN, r²SCAN+rVV10, PBEsol, HSE06 and DD-PBE0 has a moment of about 2 μB, but the structure was found with 0.", "At charge +3 in cell 2, the program questions the state or energy in HSE06 (gap_may_close).", "At charge +3, the cells' sites rank quite differently in HSE06 and DD-PBE0 than in r²SCAN, so the mean there is probably too high, and its levels unsure."]}, "run_times": ["the guest's starting places, by geometry alone, 2 runs: 14 to 15 s each on 4 vCPUs (AMD EPYC 9755).", "relaxations with a learned potential, and not DFT, 16 runs (111 atoms): 4 to 19 s each on one shared H100.", "relaxations at each charge, in r²SCAN at the searches' cutoff, in our DFT code, 2 runs (111 atoms): 36 to 62 s each on one H100.", "single points in r²SCAN, then r²SCAN+rVV10, then PBEsol, with the search for lower states, in our DFT code, 8 runs (110 to 111 atoms): 59 to 650 s each on 8 vCPUs (AMD EPYC, AMD EPYC 9755).", "single points in HSE06, then DD-PBE0, with the search for lower states, in our DFT code, 2 runs (110 atoms): 13 s each on one H200.", "single points in HSE06, then DD-PBE0, with the search for lower states, in our DFT code, 6 runs (111 atoms): 16 to 86 s each on one H100.", "relaxations of the film with the guest taken out, in r²SCAN at the searches' cutoff, in our DFT code, 2 runs (110 atoms): 152 to 291 s each on 4 vCPUs (AMD EPYC 9755).", "the free atom in r²SCAN, in our DFT code (1 atoms): 1,729 s on 8 vCPUs (Intel Xeon).", "the free atom in r²SCAN+rVV10, in our DFT code (1 atoms): 663 s on 8 vCPUs (AMD EPYC).", "the free atom in PBEsol, in our DFT code (1 atoms): 1,357 s on 8 vCPUs (Intel Xeon).", "the free atom in HSE06, in our DFT code (1 atoms): 475 s on 8 vCPUs (Intel Xeon).", "the free atom in DD-PBE0, in our DFT code (1 atoms): 414 s on 8 vCPUs (AMD EPYC 9755).", "the guest's own crystal, relaxed in r²SCAN, in our DFT code (2 atoms): 27 s on 8 vCPUs (AMD EPYC).", "the guest's own crystal, relaxed in r²SCAN+rVV10, in our DFT code (2 atoms): 35 s on 8 vCPUs (Intel Xeon).", "the guest's own crystal, relaxed in PBEsol, in our DFT code (2 atoms): 21 s on 8 vCPUs (Intel Xeon)."]}